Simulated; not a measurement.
{"formula": "K3Y3TeS8", "space_group": "R-3m", "property": "electric field gradients and quadrupole couplings", "method": {"name": "r²SCAN+rVV10", "program": "dft", "known_error": "In our tests on 74 crystals, 83 quadrupole couplings of various elements lay typically 10% from the measured ones, and within 25% four times in five, though small ones can be far off."}, "notes": ["The gradients are for atoms at rest. Vzz is the tensor's principal value of largest size. A coupling is the size of eQVzz/h, for the isotope's tabulated quadrupole moment Q (Stone, IAEA, INDC(NDS)-0833, 2021). A site's number counts its element's sites in the structure's order.", "Spin–orbit coupling is left out, which can move the gradients at and beside Te. In our tests it moved some heavy elements' by next to nothing, and Bi's in Bi₂Se₃ by over half.", "The remaining notes are on the crystal's structure and ground state.", "The gap in r²SCAN+rVV10 is typically 20 to 30% too narrow, by our tests."], "structure": {"cell": {"a": 7.959, "c": 22.087}, "sites": [["K", "9d", 0.5, 0, 0.5], ["Y", "9e", 0.5, 0, 0], ["Te", "3a", 0, 0, 0], ["S", "6c", 0, 0, 0.2658], ["S", "18h", 0.1627, 0.8373, 0.0666]], "relaxed_in": "r²SCAN+rVV10", "starting_structure": "a calculated one from the Alexandria database"}, "values": {"sites": {"K": {"Vzz_1e21_V_per_m2": -1.94, "asymmetry": 0.23, "Vzz_axis": "along c", "isotope": "39K", "quadrupole_coupling_size_MHz": 2.82, "highest_NQR_line_MHz": 1.42}, "Y": {"Vzz_1e21_V_per_m2": 2.89, "asymmetry": 0.11}, "Te": {"Vzz_1e21_V_per_m2": -4.75, "asymmetry": 0.0}, "S1": {"Vzz_1e21_V_per_m2": 0.42, "asymmetry": 0.0, "isotope": "33S", "quadrupole_coupling_size_MHz": 0.71, "highest_NQR_line_MHz": 0.355}, "S2": {"Vzz_1e21_V_per_m2": 11.1, "asymmetry": 0.01, "isotope": "33S", "quadrupole_coupling_size_MHz": 18.6, "highest_NQR_line_MHz": 9.3}}}, "ground_state": {"method": "r²SCAN+rVV10", "program": "dft", "energy_above_hull_meV_per_atom": 12, "magnetic_order": "none"}, "run_times": {"this_property": ["r²SCAN+rVV10 single point with electric field gradients (15 atoms, 100 k-points): 26 s on 4 vCPUs (Intel Xeon)."]}}